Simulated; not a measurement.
{"formula": "BaFeSn3", "space_group": "I4mm", "property": "Bader charges", "method": {"name": "r²SCAN, with Bader's analysis of the density", "program": "our DFT code", "known_error": "In our tests on over 100 crystals, our DFT code's and VASP's mean charges of an element differed by 0.01 e in the median, and by about 0.3 e at most, in perchlorates, where our DFT code's match a calculation with all the electrons."}, "notes": ["Sites are numbered by element in the order of the structure's list, and are given only where an element's atoms differ by 0.05 e or more.", "A Bader charge is not an oxidation state: in a salt it's usually smaller, and in an alloy it also counts how the atoms share the space.", "Our own script averages the atoms' charges, and gives any maximum of the density on a bond between two like atoms of a non-metal or metalloid to those atoms.", "Electrons between the atoms, as in an electride, count as an atom's unless the density has a maximum there.", "The values leave out spin–orbit coupling.", "The remaining notes are on the crystal's structure and ground state.", "r²SCAN puts the magnetic metals Cr, Fe and Co too low in energy beside many of their compounds, so one that has been made can seem unstable, most of all where that element is among its competing phases. r²SCAN puts grey tin, the reference for Sn, about 0.1 eV per atom too far below white tin, the metal (against the real difference in Mehl et al., arXiv:2010.07168). So a metal's formation energy can be about 0.1 eV too high for each Sn atom, as our fit to measured intermetallics also finds, with a wide scatter. That changes its energy above the hull only where elemental Sn is a competing phase.", "r²SCAN can give a metal moments that are too large, or that the real one lacks, and can choose the wrong order."], "values": {"mean_charges_e": {"Ba": 1.24, "Fe": -0.06, "Sn": -0.39}, "charges_of_unlike_sites_e": {"Sn1": -0.44, "Sn2": -0.37}, "mean_basin_volumes_Å3": {"Ba": 27.4, "Fe": 18.0, "Sn": 29.9}}, "structure": {"cell": {"a": 4.929, "c": 11.134}, "sites": [["Ba", "2a", 0, 0, 0], ["Fe", "2a", 0, 0, 0.3427], ["Sn", "2a", 0, 0, 0.5778], ["Sn", "4b", 0, 0.5, 0.2476]], "relaxed_in": "r²SCAN", "starting_structure": "a calculated one from the Alexandria database"}, "ground_state": {"method": "r²SCAN", "program": "our DFT code", "energy_above_hull_meV_per_atom": 161, "magnetic_order": "antiferromagnetic"}, "run_times": {"this_property": ["Our DFT code, r²SCAN single point with Bader charges (10 atoms, 294 k-points, spin-polarised): 1.9 min on 4 vCPUs (Intel Xeon)."]}}